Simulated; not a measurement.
{"formula": "Bi5Sb2O12", "space_group": "C2/m", "property": "Bader charges", "method": {"name": "r²SCAN, with Bader's analysis of the density", "program": "our DFT code", "known_error": "In our tests on over 100 crystals, our DFT code's and VASP's mean charges of an element differed by 0.01 e in the median, and by about 0.3 e at most, in perchlorates, where our DFT code's match a calculation with all the electrons."}, "notes": ["Sites are numbered by element in the order of the structure's list, and are given only where an element's atoms differ by 0.05 e or more.", "A Bader charge is not an oxidation state: in a salt it's usually smaller, and in an alloy it also counts how the atoms share the space.", "Our own script averages the atoms' charges, and gives any maximum of the density on a bond between two like atoms of a non-metal or metalloid to those atoms.", "Electrons between the atoms, as in an electride, count as an atom's unless the density has a maximum there.", "The values leave out spin–orbit coupling."], "values": {"mean_charges_e": {"Bi": 1.92, "Sb": 2.83, "O": -1.27}, "charges_of_unlike_sites_e": {"Bi1": 1.95, "Bi2": 1.89, "Bi3": 1.93}, "mean_basin_volumes_Å3": {"Bi": 19.5, "Sb": 10.0, "O": 14.9}}, "structure": {"cell": {"a": 13.301, "b": 6.184, "c": 7.687, "beta": 110.03}, "sites": [["Bi", "2a", 0, 0, 0], ["Bi", "4i", 0.2879, 0, 0.1509], ["Bi", "4i", 0.3085, 0, 0.6862], ["Sb", "4h", 0, 0.2459, 0.5], ["O", "4i", 0.0051, 0, 0.3261], ["O", "4i", 0.4969, 0, 0.6729], ["O", "8j", 0.1488, 0.241, 0.0982], ["O", "8j", 0.1602, 0.2626, 0.6071]], "relaxed_in": "r²SCAN", "starting_structure": "a calculated one from the Alexandria database"}, "ground_state": {"method": "r²SCAN", "program": "our DFT code", "energy_above_hull_meV_per_atom": 128, "magnetic_order": "none"}, "notes_on_the_results": {"notes": ["The remaining notes are on the crystal's structure and ground state.", "Spin–orbit coupling takes the ground state's density of states at the Fermi level from 0.08 to 0.15 per eV per atom."]}, "run_times": {"this_property": ["Our DFT code, r²SCAN single point with Bader charges (19 atoms, 300 k-points): 37 s on 16 vCPUs (Intel Xeon)."]}}